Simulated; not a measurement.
{"formula": "La4ON2", "space_group": "R-3m", "property": "orbital make-up of the electronic states", "method": {"name": "r²SCAN+rVV10, with Löwdin's projections of the states", "program": "our DFT code", "known_error": "In our tests on 61 crystals, our DFT code and VASP agreed within 0.05 eV on a centre and 1 point on a share nine times in ten, but another choice of orbitals often changes a share by 10 to 60% of itself, and typically moves a centre by 0.1 eV, or by 0.3 for an early metal's d and 0.7 for a metal's p."}, "notes": ["Our DFT code projects the states on free atoms' orbitals, made orthogonal by Löwdin's method, and our own script averages over energy, so counts and shares are approximate.", "A shell's centre is the mean energy of the middle 80% of its filled states, over all its element's atoms, and its marks are the means around their 10% and 90% points. Its count includes its share of the bonds, so a formally empty shell has one too.", "What a shell has below the lowest energy that is counted, as in the 2s bands of N, O and F, is left out, so its count can be short.", "Energies are from the Fermi level, and states are counted down to −12 eV. A shell may have gaps between its marks, so its centre is a mean and needn't be a level. Weight in a distant band can pull a mark far out, and the centre too.", "Densities of states are of both spins, and are converged to about 5%, except beside narrow peaks and in dips. Those at the Fermi level are averaged over about 0.1 eV, so beside a steep edge they take in its tail.", "The rest of the states lies in shells that aren't named, such as most elements' outer s, or in no orbital, as between the atoms. Most metals' empty p shells aren't projected on, so their neighbours' counts and shares take in part of that weight.", "The d shell of La is wide enough to take in part of the neighbours' states, so its weight in the filled states and at the Fermi level can be too high.", "The f shell of La is empty in the free atom, so its count is mixed in from other states, and its weight in the filled states and at the Fermi level depends much on the projection."], "caution": "The crystal's structure or ground state is in some doubt; see the notes after the results.", "values": {"filled_shells": {"La 5d": {"electrons_per_atom": 1.7, "centre_eV": -2.27, "lower_mark_eV": -4.8, "upper_mark_eV": -0.3}, "La 4f": {"electrons_per_atom": 0.2, "centre_eV": -2.37, "lower_mark_eV": -4.5, "upper_mark_eV": -0.2}, "O 2p": {"electrons_per_atom": 4.8, "centre_eV": -4.85, "lower_mark_eV": -5.1, "upper_mark_eV": -3.5}, "N 2p": {"electrons_per_atom": 3.9, "centre_eV": -3.07, "lower_mark_eV": -3.7, "upper_mark_eV": -2.7}}, "states_at_the_fermi_level_per_eV_per_atom": 0.37, "mean_states_per_eV_per_atom_in_ranges_from_the_fermi_level": {"−1.5 to 0 eV": 0.38, "−0.3 to 0 eV": 0.5, "0 to 0.3 eV": 0.44, "0 to 1.5 eV": 0.68}, "shares_at_the_fermi_level_percent": {"La 5d": 69, "La 4f": 9, "N 2p": 6, "O 2p": 1, "the rest": 15}, "states_at_the_fermi_level_per_eV_per_atom_of_its_element": {"La 5d": 0.45, "La 4f": 0.061, "O 2p": 0.023, "N 2p": 0.075}}, "structure": {"cell": {"a": 3.672, "c": 38.075}, "sites": [["La", "6c", 0, 0, 0.1167], ["La", "6c", 0, 0, 0.2926], ["O", "3a", 0, 0, 0], ["N", "6c", 0, 0, 0.4119]], "relaxed_in": "r²SCAN+rVV10", "starting_structure": "a calculated one from the Alexandria database"}, "ground_state": {"method": "r²SCAN+rVV10", "program": "our DFT code", "energy_above_hull_meV_per_atom": 32, "magnetic_order": "ferromagnetic", "kind_of_order_is_decided_in_this_method": false}, "notes_on_the_results": {"notes": ["Within 1.5 eV of the Fermi level the density of states, per eV and atom and averaged over about 0.1 eV, is highest (0.93) at +1.05 eV. Within 1.5 eV of the Fermi level it is lowest (0.068) at the lower end of that range.", "The remaining notes are on the crystal's structure and ground state.", "The magnetic order is undecided, since a rougher run with opposed spins, which are slight within the atomic spheres, ended near or below parallel spins and wasn't followed up. DFT often gives a metal weak moments that the real one lacks, so this one's may not be real."]}, "run_times": {"this_property": ["Our DFT code, r²SCAN+rVV10 single point with density of states (7 atoms, 11×11×11 k-mesh, 21×21×21 k-mesh for the density of states, spin-polarised): 58 s on 16 vCPUs (AMD EPYC)."]}}